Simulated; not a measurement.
{"formula": "C20H20I2N8", "space_group": "P-1", "property": "relaxed structure and formation energy", "method": {"name": "r²SCAN+rVV10", "program": "dft", "known_error": "On molecular and organic crystals with hydrogen in our tests, none with a Hubbard U, it put 14 formation energies 0.1 eV per atom below their measured enthalpies, and made volumes 5% too small, on average. Its competing phases and elements may have used any of our builds. Put on one zero, their energies agreed within 0.13 meV per atom in nine of ten, but about one magnetic run in fifty ended in another state."}, "notes": ["The values with spin–orbit coupling rest on a further run, with no atom moved. All the others leave it out.", "The hull is built from a list of measured and predicted phases of these elements, in the same method. Most of those were relaxed by a learned potential and then loosely by DFT, which in a few left the potential's cell as it was.", "The formation energy leaves out zero-point energy, which matters with so much hydrogen, and in our tests those of compounds rich in N–H bonds lay 0.06 to 0.19 eV per atom below their measured enthalpies.", "The cohesive energy is relative to free atoms, and not to free molecules.", "An organic compound can lie far above the hull and still keep, since its bonds change only over high barriers.", "The groups are judged by their atoms' distances, and leave out bonds to metals.", "A label such as C1 counts that element's sites, in the structure's order.", "The formation energy is relative to graphite, H₂ molecules, N₂ molecules and solid I₂.", "Our list of phases has no other structure of this formula, so none was compared.", "In a crystal of molecules, the gap in r²SCAN+rVV10 was typically 35 to 45% narrower than by G₀W₀ in our tests."], "structure": {"cell": {"a": 5.624, "b": 6.144, "c": 16.104, "alpha": 97.1, "beta": 89.76, "gamma": 102.57}, "sites": [["C", "2i", 0.0245, 0.0823, 0.0821], ["C", "2i", 0.0513, 0.167, 0.1734], ["C", "2i", 0.1089, 0.5178, 0.652], ["C", "2i", 0.1226, 0.5955, 0.3801], ["C", "2i", 0.1184, 0.8359, 0.9728], ["C", "2i", 0.1646, 0.2937, 0.4442], ["C", "2i", 0.1898, 0.7346, 0.6293], ["C", "2i", 0.2489, 0.4223, 0.7038], ["C", "2i", 0.2503, 0.6551, 0.9433], ["C", "2i", 0.3694, 0.343, 0.7496], ["H", "2i", 0.0058, 0.9722, 0.7896], ["H", "2i", 0.0567, 0.7086, 0.8091], ["H", "2i", 0.1276, 0.5078, 0.91], ["H", "2i", 0.1974, 0.7667, 0.3676], ["H", "2i", 0.2416, 0.2436, 0.1908], ["H", "2i", 0.2189, 0.0641, 0.5185], ["H", "2i", 0.3689, 0.8336, 0.65], ["H", "2i", 0.3352, 0.6039, 0.9961], ["H", "2i", 0.3923, 0.7138, 0.8995], ["H", "2i", 0.4556, 0.3028, 0.5188], ["N", "2i", 0.0584, 0.8282, 0.5824], ["N", "2i", 0.1401, 0.9205, 0.0536], ["N", "2i", 0.2576, 0.5051, 0.4268], ["N", "2i", 0.3032, 0.1991, 0.4897], ["I", "2i", 0.4273, 0.7744, 0.1716]], "relaxed_in": "r²SCAN+rVV10", "before_relaxation": {"source": "a measured one from the Crystallography Open Database", "space_group": "P-1", "cell": {"a": 5.784, "b": 6.113, "c": 16.402, "alpha": 98.09, "beta": 92.18, "gamma": 101.89}, "sites": [["C", "2i", 0.0202, 0.0813, 0.0816], ["C", "2i", 0.0462, 0.1662, 0.1719], ["C", "2i", 0.11, 0.5224, 0.6512], ["C", "2i", 0.1207, 0.587, 0.3782], ["C", "2i", 0.1236, 0.8416, 0.9733], ["C", "2i", 0.1624, 0.2929, 0.4443], ["C", "2i", 0.1898, 0.7326, 0.6267], ["C", "2i", 0.2527, 0.4265, 0.7033], ["C", "2i", 0.2632, 0.6675, 0.9451], ["C", "2i", 0.3701, 0.3489, 0.7482], ["H", "2i", 0.0099, 0.9595, 0.7978], ["H", "2i", 0.0476, 0.7182, 0.8158], ["H", "2i", 0.1547, 0.5256, 0.9214], ["H", "2i", 0.1829, 0.7319, 0.3639], ["H", "2i", 0.2133, 0.2322, 0.1887], ["H", "2i", 0.2457, 0.0636, 0.504], ["H", "2i", 0.3464, 0.8124, 0.6447], ["H", "2i", 0.3582, 0.6421, 0.9922], ["H", "2i", 0.3682, 0.721, 0.9032], ["H", "2i", 0.4473, 0.2696, 0.5065], ["N", "2i", 0.0601, 0.8274, 0.58], ["N", "2i", 0.1424, 0.9243, 0.054], ["N", "2i", 0.2557, 0.4984, 0.4249], ["N", "2i", 0.3012, 0.1977, 0.4903], ["I", "2i", 0.4301, 0.772, 0.1736]]}}, "values": {"formation_energy_eV_per_atom": 0.052, "energy_above_hull_meV_per_atom": 294, "cohesive_energy_eV_per_atom": 4.79, "band_gap_eV": 2.69, "gap_is_direct": false, "least_direct_gap_eV": 2.74, "density_g_per_cm3": 1.93, "volume_Å3_per_atom": 10.78, "magnetic_order": "none", "formation_energy_with_spin_orbit_eV_per_atom": 0.053, "band_gap_with_spin_orbit_eV": 2.69, "least_direct_gap_with_spin_orbit_eV": 2.73, "covalent_groups_of_non_metals_per_formula_unit": {"C8H12N2": 1, "C6H4IN3": 2}, "dimensions_of_bonding": 0, "is_polar": false, "nearest_neighbours_Å": {"H–N": 1.02, "C–H": 1.09, "C–C": 1.22, "C–N": 1.32, "C–I": 2.01}, "neighbours": {"C1 and C5": "1 N at 1.34 Å and 2 C at 1.40 to 1.49 Å", "C2 and C9": "3 H at 1.09 Å and 1 C at 1.49 Å", "C3": "3 C (2 at 1.40 and 1 at 1.41 Å)", "C4 and C7": "1 H at 1.09 Å, 1 N at 1.32 Å and 1 C at 1.40 Å (N–C–C 123°)", "C6": "3 N (1 at 1.34 and 2 at 1.35 Å)", "C8": "2 C at 1.22 and 1.41 Å (179° apart)", "C10": "1 C at 1.22 Å and 1 I at 2.01 Å (C–C–I 177°)", "H1, H2, H3, H4, H5, H7, H8 and H9": "1 C at 1.09 Å", "H6 and H10": "1 N at 1.02 to 1.03 Å, facing 1 N at 1.92 to 1.94 Å (N–H···N 175 to 180°)", "N1, N2 and N3": "2 C at 1.32 to 1.35 Å (117 to 120° apart)", "N4": "2 H at 1.02 and 1.03 Å (117° apart) and 1 C at 1.34 Å", "I": "1 C at 2.01 Å"}, "lowest_mixture_of_other_formulas": [{"formula": "C", "share_of_atoms": 0.37}, {"formula": "NH3", "space_group": "P2_13", "share_of_atoms": 0.24, "formation_energy_eV_per_atom": -0.365, "structure_is_from": "the Materials Project"}, {"formula": "NH4I", "space_group": "P4/nmm", "share_of_atoms": 0.24, "formation_energy_eV_per_atom": -0.499, "structure_is_from": "the Materials Project"}, {"formula": "C3H6N6", "space_group": "P2_1/c", "share_of_atoms": 0.15, "formation_energy_eV_per_atom": -0.23}], "energy_above_that_mixture_meV_per_atom": 294}, "measured": ["Measured at 120 K: a = 5.784 Å, b = 6.113 Å, c = 16.402 Å, α = 98.09°, β = 92.18° and γ = 101.89° (CrystEngComm, 2017; COD 7226906). The relaxed volume is 3.9% smaller. In the measured cell, the relaxed fractional coordinates put every atom but H within 0.10 Å of its measured place, and every H within 0.29 Å. A measured place of H is often rough, above all where it was found with X-rays, which hardly see H and put it too near the atom that it is bonded to."], "notes_on_the_results": {"notes": ["DFT reaches this structure both by itself and after a learned potential has taken the relaxation's first steps. No distortion of lower symmetry was looked for, except any that an order of spins or orbitals brings, so the crystal may be unstable against one.", "The strongest bonds, judged by their lengths, form separate C₈H₁₂N₂ and C₆H₄N₃I groups, and the shortest contact between those is H–N at 1.92 Å. That joins two of one kind of part, and not parts of different kinds. Between atoms other than H it is N–I at 2.85 Å.", "No moments survive from a start with parallel spins.", "The band gap is indirect, from the zone-boundary point k = (0, 0, 0.5) to the zone-boundary point k = (0.5, −0.5, 0). The least direct gap lies at the zone-boundary point k = (0, 0, 0.5). Here k is in the reciprocal axes of the conventional cell."]}, "run_times": {"relaxation_and_ground_state": ["The learned potential PET-MAD, first guess at the structure, which DFT may not use (50 atoms): 54 s on 4 vCPUs (AMD EPYC).", "r²SCAN+rVV10 single point, 3 runs (50 atoms): from 6 s (12 k-points) to 12 s (18 k-points, spin-polarised) on 16 vCPUs, summing to 29 s.", "r²SCAN+rVV10 relaxation, 5 runs (50 atoms): from 10 s (18 k-points, 2 steps) to 34 s (18 k-points, 18 steps) on 16 vCPUs, summing to 1.9 min.", "r²SCAN+rVV10 single point with band energies, 2 runs (50 atoms, 18 k-points): 14 s (bands at 79 k-points) and 14 s (bands at 29 k-points) on 16 vCPUs (AMD EPYC).", "r²SCAN+rVV10+SOC single point with band energies (50 atoms, 12 k-points, bands at 13 k-points): 17 s on 16 vCPUs (AMD EPYC).", "Together these used 53 vCPU-minutes."]}}